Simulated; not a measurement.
{"formula": "Ba3Ru2O9", "space_group": "R-3c", "property": "phonon spectrum", "method": {"name": "harmonic phonons by finite displacements in r²SCAN", "program": "The DFT code for the forces and phonopy 4.13 for the interpolation, with our own scripts for the force constants and sums", "known_error": "In our tests on crystals that r²SCAN makes magnetic metals, the highest optical frequency at Γ, without any longitudinal shift, was typically 4% from the measured one and at worst 19% (12 crystals), but it gave a stable ferromagnet (hcp Co) a large imaginary mode in two programs."}, "notes": ["The force constants are from frozen waves at 4 distinct wavevectors, on a superlattice that is at least 14 Å across.", "The electrons are smeared by 0.15 eV, which weakens any anomaly that comes from the Fermi surface.", "The sums over the modes are given whether or not the crystal survives to each temperature, and leave out anharmonicity, thermal expansion, the electrons' part and the spins' part.", "The k-points can move a metal's low modes far: in our tests a denser mesh raised one by half in one metal, and made a large imaginary one real in another.", "The spectrum is that of this magnetic state, and weak moments that the real metal lacks could hide an instability.", "An instability that the Fermi surface causes between the calculated wavevectors could be missed, as could a weak one to a uniform strain.", "The Debye temperature is that of a Debye spectrum with the same mean frequency, and can lie far from the usual one, which rests on the sound waves.", "The dispersion's lines are in the reciprocal axes of the conventional cell, and run from Γ up to the wave that doubles the primitive cell. A point with * is interpolated, which is least sure for the lowest branches, and can make a real mode imaginary.", "Wavevectors q are in the reciprocal axes of the conventional cell.", "The remaining notes are on the crystal's structure and ground state.", "Without a U, r²SCAN can turn an insulating oxide or halide with moments into a metal.", "r²SCAN can give a metal moments that are too large, or that the real one lacks, and can choose the wrong order."], "caution": "Some of these results are doubtful; see the notes after them.", "structure": {"cell": {"a": 10.013, "c": 13.894}, "sites": [["Ba", "18e", 0.3329, 0, 0.25], ["Ru", "12c", 0, 0, 0.1476], ["O", "18e", 0.853, 0, 0.25], ["O", "36f", 0.0003, 0.1613, 0.4126]], "relaxed_in": "r²SCAN", "starting_structure": "a calculated one from the Alexandria database"}, "values": {"has_imaginary_modes": false, "highest_frequency_cm-1": 762, "optical_frequencies_at_gamma_cm-1": [62, 62, 64, 72, 72, 73, 76, 76, 88, 88, 91, 94, 97, 100, 100, 105, 114, 118, 125, 125, 132, 132, 135, 135, 145, 145, 174, 178, 178, 201, 201, 218, 218, 219, 230, 230, 234, 234, 236, 240, 246, 246, 255, 261, 275, 275, 276, 297, 297, 330, 330, 336, 352, 382, 382, 398, 398, 433, 433, 436, 436, 448, 448, 455, 455, 463, 467, 505, 538, 596, 610, 610, 655, 656, 656, 662, 664, 664, 690, 690, 762], "frequencies_at_zone_boundary_cm-1": {"q = (0, 1/2, 1)": [44, 56, 57, 60, 63, 66, 73, 73, 74, 79, 83, 85, 85, 85, 92, 95, 97, 99, 103, 106, 123, 126, 129, 129, 130, 131, 142, 146, 155, 162, 169, 179, 203, 203, 207, 216, 217, 222, 224, 227, 231, 242, 242, 248, 260, 263, 265, 272, 276, 281, 288, 303, 331, 337, 337, 349, 382, 385, 389, 396, 421, 432, 440, 444, 447, 448, 448, 453, 466, 472, 523, 529, 600, 614, 621, 623, 632, 648, 661, 672, 692, 697, 723, 741], "q = (1/2, 0, 1/2)": [48, 48, 53, 53, 62, 62, 73, 73, 82, 82, 84, 84, 89, 89, 95, 95, 96, 96, 101, 101, 124, 124, 126, 126, 135, 135, 142, 142, 151, 151, 181, 181, 184, 184, 217, 217, 225, 225, 226, 226, 239, 239, 250, 250, 250, 250, 268, 268, 288, 288, 290, 290, 330, 330, 344, 344, 385, 385, 392, 392, 428, 428, 440, 440, 448, 448, 453, 453, 468, 468, 525, 525, 609, 609, 626, 626, 648, 648, 661, 661, 679, 679, 740, 740], "q = (0, 0, 3/2)": [60, 60, 60, 60, 70, 70, 74, 74, 74, 74, 80, 80, 82, 82, 88, 88, 88, 88, 111, 111, 124, 124, 124, 124, 138, 138, 138, 138, 166, 166, 185, 185, 185, 185, 202, 202, 218, 218, 218, 218, 253, 253, 255, 255, 255, 255, 278, 278, 285, 285, 285, 285, 333, 333, 347, 347, 385, 385, 385, 385, 438, 438, 438, 438, 448, 448, 448, 448, 468, 468, 522, 522, 616, 616, 617, 617, 617, 617, 699, 699, 707, 707, 707, 707]}, "dispersion_cm-1": {"(ζ, 0, 0)": {"ζ = 0": [0, 0, 0, 62, 62, 64, 72, 72, 73, 76, 76, 88, 88, 91, 94, 97, 100, 100, 105, 114, 118, 125, 125, 132, 132, 135, 135, 145, 145, 174, 178, 178, 201, 201, 218, 218, 219, 230, 230, 234, 234, 236, 240, 246, 246, 255, 261, 275, 275, 275, 297, 297, 330, 330, 336, 352, 382, 382, 398, 398, 433, 433, 436, 436, 448, 448, 455, 455, 463, 467, 505, 538, 596, 610, 610, 655, 656, 656, 662, 664, 664, 690, 690, 762], "ζ = 3/4*": [45, 49, 51, 65, 65, 66, 68, 70, 76, 80, 81, 84, 86, 87, 91, 91, 95, 98, 106, 111, 121, 124, 128, 132, 133, 138, 139, 143, 156, 158, 169, 173, 204, 205, 208, 216, 218, 220, 224, 225, 233, 237, 243, 247, 260, 263, 269, 272, 277, 282, 293, 298, 330, 337, 338, 350, 383, 386, 388, 391, 428, 435, 437, 444, 444, 447, 452, 454, 466, 471, 520, 527, 602, 611, 617, 624, 632, 641, 668, 677, 691, 697, 725, 737], "ζ = 3/2": [44, 56, 57, 60, 63, 66, 73, 73, 74, 79, 83, 85, 85, 85, 92, 95, 97, 99, 103, 106, 123, 126, 129, 129, 130, 131, 142, 146, 155, 162, 169, 179, 203, 203, 207, 216, 217, 222, 224, 227, 231, 242, 242, 248, 260, 263, 265, 272, 276, 281, 288, 303, 331, 337, 337, 349, 382, 385, 389, 396, 421, 432, 440, 444, 447, 448, 448, 453, 466, 472, 523, 529, 600, 614, 621, 623, 632, 648, 661, 672, 692, 697, 723, 741]}, "(ζ, ζ, 0)": {"ζ = 0": [0, 0, 0, 62, 62, 64, 72, 72, 73, 76, 76, 88, 88, 91, 94, 97, 100, 100, 105, 114, 118, 125, 125, 132, 132, 135, 135, 145, 145, 174, 178, 178, 201, 201, 218, 218, 219, 230, 230, 234, 234, 236, 240, 246, 246, 255, 261, 275, 275, 275, 297, 297, 330, 330, 336, 352, 382, 382, 398, 398, 433, 433, 436, 436, 448, 448, 455, 455, 463, 467, 505, 538, 596, 610, 610, 655, 656, 656, 662, 664, 664, 690, 690, 762], "ζ = 1/3*": [38, 54, 57, 60, 61, 64, 68, 74, 77, 81, 84, 85, 86, 89, 92, 94, 97, 98, 100, 108, 121, 124, 128, 132, 135, 135, 141, 142, 147, 163, 169, 178, 202, 203, 208, 216, 219, 223, 227, 227, 234, 240, 243, 243, 260, 261, 265, 270, 275, 282, 290, 301, 330, 336, 336, 350, 383, 384, 392, 394, 425, 430, 439, 445, 447, 447, 448, 452, 466, 471, 524, 527, 599, 615, 622, 629, 634, 652, 657, 671, 683, 697, 717, 749], "ζ = 1/2": [44, 56, 57, 60, 63, 66, 73, 73, 74, 79, 83, 85, 85, 85, 92, 95, 97, 99, 103, 106, 123, 126, 129, 129, 130, 131, 142, 146, 155, 162, 169, 179, 203, 203, 207, 216, 217, 222, 224, 227, 231, 242, 242, 248, 260, 263, 265, 272, 276, 281, 288, 303, 331, 337, 337, 349, 382, 385, 389, 396, 421, 432, 440, 444, 447, 448, 448, 453, 466, 472, 523, 529, 600, 614, 621, 623, 632, 648, 661, 672, 692, 697, 723, 741]}, "(0, 0, ζ)": {"ζ = 0": [0, 0, 0, 62, 62, 64, 72, 72, 73, 76, 76, 88, 88, 91, 94, 97, 100, 100, 105, 114, 118, 125, 125, 132, 132, 135, 135, 145, 145, 174, 178, 178, 201, 201, 218, 218, 219, 230, 230, 234, 234, 236, 240, 246, 246, 255, 261, 275, 275, 275, 297, 297, 330, 330, 336, 352, 382, 382, 398, 398, 433, 433, 436, 436, 448, 448, 455, 455, 463, 467, 505, 538, 596, 610, 610, 655, 656, 656, 662, 664, 664, 690, 690, 762], "ζ = 3/4*": [29, 29, 54, 58, 68, 68, 68, 68, 76, 81, 81, 84, 84, 87, 91, 93, 100, 100, 111, 111, 123, 123, 133, 133, 136, 136, 141, 141, 142, 163, 172, 172, 200, 200, 219, 219, 219, 221, 225, 225, 231, 231, 246, 255, 258, 258, 262, 277, 277, 282, 296, 296, 328, 335, 341, 348, 384, 384, 390, 390, 432, 432, 440, 440, 444, 444, 458, 458, 466, 469, 512, 532, 607, 609, 609, 631, 640, 640, 668, 668, 673, 715, 715, 742], "ζ = 3/2": [60, 60, 60, 60, 70, 70, 74, 74, 74, 74, 80, 80, 82, 82, 88, 88, 88, 88, 111, 111, 124, 124, 124, 124, 138, 138, 138, 138, 166, 166, 185, 185, 185, 185, 202, 202, 218, 218, 218, 218, 253, 253, 255, 255, 255, 255, 278, 278, 285, 285, 285, 285, 333, 333, 347, 347, 385, 385, 385, 385, 438, 438, 438, 438, 448, 448, 448, 448, 468, 468, 522, 522, 616, 616, 617, 617, 617, 617, 699, 699, 707, 707, 707, 707]}}, "density_of_states": {"bin_width_cm-1": 40, "percent_of_modes": [1, 11, 12, 11, 5, 9, 9, 4, 5, 5, 3, 8, 0, 2, 0, 5, 4, 3, 2, 0]}, "mean_frequency_cm-1": 292, "mean_frequency_by_element_cm-1": {"Ba": 88, "Ru": 250, "O": 369}, "debye_temperature_of_the_mean_frequency_K": 560, "widest_gap_cm-1": 58, "branch_groups": [{"branches": 52, "range_cm-1": [0, 303], "kinetic_energy_percent": {"O": 49, "Ba": 34, "Ru": 17}}, {"branches": 4, "range_cm-1": [327, 352], "kinetic_energy_percent": {"O": 78, "Ru": 22}}, {"branches": 4, "range_cm-1": [382, 398], "kinetic_energy_percent": {"O": 88, "Ru": 12}}, {"branches": 10, "range_cm-1": [421, 472], "kinetic_energy_percent": {"O": 96}}, {"branches": 2, "range_cm-1": [505, 538], "kinetic_energy_percent": {"O": 94}}, {"branches": 12, "range_cm-1": [596, 762], "kinetic_energy_percent": {"O": 88, "Ru": 12}}], "zero_point_energy_meV_per_atom": 54.3, "vibrational_free_energy_meV_per_atom": {"50 K": 54, "100 K": 51, "200 K": 37, "298 K": 15, "600 K": -92, "1000 K": -291}, "vibrational_entropy_J_per_K_mol_atoms": {"50 K": 2.9, "100 K": 8.4, "200 K": 18.1, "298 K": 25.7, "600 K": 41.2, "1000 K": 53.5}, "isochoric_heat_capacity_J_per_K_mol_atoms": {"50 K": 5.3, "100 K": 10.8, "200 K": 17.3, "298 K": 20.5, "600 K": 23.6, "1000 K": 24.4}, "isochoric_specific_heat_at_298_K_J_per_g_K": 0.378, "mean_on_site_force_constant_N_per_m": {"Ba": 74, "Ru": 572, "O": 160}, "rms_displacement_along_one_axis_at_298_K_Å": {"Ba": 0.1, "Ru": 0.078, "O": 0.107}, "rms_displacement_along_one_axis_at_0_K_Å": {"Ba": 0.04, "Ru": 0.034, "O": 0.063}, "rms_displacement_by_axis_at_298_K_Å": {"Ba": {"c": 0.111, "perpendicular to c": 0.093}, "Ru": {"c": 0.083, "perpendicular to c": 0.076}, "O": {"c": 0.109, "perpendicular to c": 0.105}}}, "ground_state": {"method": "r²SCAN", "program": "dft", "energy_above_hull_meV_per_atom": 0, "magnetic_order": "ferromagnetic"}, "notes_on_the_results": {"notes": ["The zone's boundary is listed only where a wave doubles the cell. The softest mode there has 41% of its kinetic energy on Ru, 30% on Ba and 29% on O, and moves the atoms mostly along c. O moves furthest.", "It's calculated as a metal, without LO–TO splitting, so if the real crystal has a gap, the top of each band of modes may be too low.", "The forces are those of its calculated ferromagnetic order at 0 K.", "The remaining notes are on the crystal's structure and ground state.", "The Ru ions lie on a symmetry axis and, by a rough count from the net moment, may have their d level partly filled. Uniform strains that split it led to no clearly lower state, but no run started from a Jahn–Teller distortion that alternates from ion to ion. So r²SCAN could have missed a gap that needs such a distortion, or an order of the orbitals or charges.", "The ground state leaves out spin–orbit coupling, which is strong on Ru, and can change or remove the moments, and with them the order and any gap."]}, "run_times": {"this_property": ["r²SCAN single point, 36 runs (spin-polarised): from 4 s (28 atoms, 256 k-points) to 12 s (56 atoms, 128 k-points) on one H100 GPU, summing to 5.6 min.", "r²SCAN single point, 33 runs (spin-polarised): from 2.5 min (28 atoms, 256 k-points) to 9.4 min (56 atoms, 128 k-points) on 16 vCPUs, summing to 3.0 h.", "phonopy, phonon spectrum and thermal properties from given force constants (28 atoms): 2 s on 4 vCPUs (Intel Xeon).", "phonopy, phonon density of states from given force constants (28 atoms): 2 s on 4 vCPUs (AMD EPYC).", "phonopy, phonon dispersion from given force constants (28 atoms): 2 s on 4 vCPUs (Intel Xeon).", "Together these used 48 vCPU-hours and 5.6 min of an H100."]}}